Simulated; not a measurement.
{"formula": "Nd4N2Te3", "space_group": "Pnma", "property": "effective masses", "method": {"name": "r²SCAN+rVV10 without spin–orbit coupling or phonons, as the bare bands' conductivity masses, averaged over each edge's carriers at 300 K", "program": "Our DFT code and BoltzTraP2 26.3.1", "known_error": "We have no test with 4f electrons in the core, and in our tests against HSE06 with spin–orbit coupling, r²SCAN's mean masses were 8% off for the electrons of 12 semiconductors and 13% off for the holes of nine, which were mostly too light."}, "notes": ["A carrier's mass is the harmonic mean over directions.", "The distance to the next band is the least at one k-point, among the states within 0.1 eV of the edge.", "Spin–orbit coupling on its heavy atoms can change the masses markedly.", "Real 4f levels, which are left out, can lie within the gap, and then take the place of a band edge.", "Coordinates of k are in the reciprocal axes of the conventional cell.", "The remaining notes are on the crystal's structure and ground state.", "Nd is calculated as trivalent, with its 4f electrons held in the core, so their moment and levels are left out. Its PAW file is pslibrary's, regenerated with an added f projector that was set by agreement with VASP.", "Without spin–orbit coupling, a narrow gap in r²SCAN+rVV10 of a compound of Sb, Te, Hg or Tl can be too wide as well as too narrow.", "The ground state's values with spin–orbit coupling are our DFT code's without it, plus the changes that VASP finds in r²SCAN, since our DFT code can't add it with our PAW files that hold 4f electrons in the core."], "caution": "The crystal's structure or ground state is in some doubt; see the notes after the results.", "values": {"electron_mass_mₑ": 0.92, "electron_masses_by_direction_mₑ": {"along a": 0.78, "along b": 0.96, "along c": 1.1}, "electron_density_of_states_mass_mₑ": 1.4, "effective_density_of_conduction_states_at_300_K_per_cm3": 4.3e+19, "conduction_bottom_at": "near k = (0.33, 0, 0)", "distance_to_the_next_conduction_band_eV": 0.0, "hole_mass_mₑ": 0.59, "hole_masses_by_direction_mₑ": {"along a": 0.23, "along c": 2.2, "along b": 3.1}, "hole_density_of_states_mass_mₑ": 1.2, "effective_density_of_valence_states_at_300_K_per_cm3": 3.2e+19, "valence_top_at": "Γ", "distance_to_the_next_valence_band_eV": 0.0}, "structure": {"cell": {"a": 7.368, "b": 11.729, "c": 11.341}, "sites": [["Nd", "4c", 0.0916, 0.25, 0.1592], ["Nd", "4c", 0.2281, 0.25, 0.5308], ["Nd", "8d", 0.1462, 0.0496, 0.89], ["N", "8d", 0.0532, 0.622, 0.9674], ["Te", "4c", 0.4158, 0.25, 0.775], ["Te", "8d", 0.0657, 0.5792, 0.6357]], "relaxed_in": "r²SCAN+rVV10", "starting_structure": "a calculated one from the Materials Project"}, "ground_state": {"method": "r²SCAN+rVV10", "program": "our DFT code", "energy_above_hull_meV_per_atom": 0, "magnetic_order_without_4f_moments": "none"}, "notes_on_the_results": {"notes": ["The remaining notes are on the crystal's structure and ground state.", "Learned potentials relaxed some other structures of this formula and put them higher, and DFT didn't calculate them, so one may still be lower."]}, "run_times": {"this_property": ["Our DFT code, r²SCAN+rVV10 single point with band energies, 6 runs (36 atoms, 24 k-points): from 24 s (bands at 16 k-points) to 3.3 min (bands at 320 k-points) on 16 vCPUs (AMD EPYC), summing to 12 min.", "BoltzTraP2, band interpolation and Boltzmann transport (36 atoms, 7 bands, 582 irreducible k-points): 7 s on 4 vCPUs (AMD EPYC).", "Together these used 3.1 vCPU-hours."]}}